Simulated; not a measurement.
{"material": "amorphous Dy₂Ti₂O₇ on Ge₇Sn", "family": "amorphous insulators on silicon, germanium and other cubic channels", "design": {"channel": "Ge7Sn", "host": "Dy", "guest": "Ti", "share": 0.5, "nitrogen": 0}, "what": "one cell of amorphous Dy₂Ti₂O₇", "formula": "Dy18Ti18O63", "method": "Quenched from the melt with the learned potential PET-MAD, which also gave the vibrations, and relaxed with its cell in r²SCAN (our DFT code). The gap with vibrations is from one snapshot, so its difference from the gap at rest is noisy. A gap is at Γ. It passes over one filled level for every 20 anions, and up to as many empty ones that are spread over fewer than ten atoms. The optical permittivity is from r²SCAN in VASP.", "check_against_measurements": {"summary": "This method failed its check, against internal photoemission from one group on 12 channels and photoemission from seven groups on silicon. Between channels, a change in the insulator's conduction edge over the channel's valence edge was 0.68 eV off (root mean square), where 0.5 was allowed and predicting no change gives 0.70. A change of insulator was 0.69 eV off for electrons, against 0.64, and 0.87 for holes, against 0.92. Without silica, both were about twice as far off as predicting no change. Against internal photoemission, the conduction edges of insulators other than silica lay 0.5 eV too low on silicon, on average, and 0.5 eV too high on germanium. Barriers for holes were 0.7 eV too high on average, and Al₂O₃'s and HfO₂'s on silicon 0.9 to 2.3 eV too high. Nine of the alloy channels weren't compared, SiGe among them. The channel's gap, which the barrier for electrons subtracts, is unchecked, as are the density, the permittivity and the bonds.", "properties": {}}, "known_limit": "Where our DFT code holds a lanthanide's 4f shell in the core, it uses pslibrary's PAW files with an added f projector. That projector was set by agreement with VASP, so a repeat in VASP isn't wholly independent.", "caveats": ["The learned potential treated Dy as Y. DFT has Dy with its 4f shell in the core, so the edges leave out any 4f levels.", "By our own rule, a cell is partly crystallised if its cations' strongest Bragg peak is over half a perfect crystal's. Glassy ones have 0.15 to 0.4 of it, and some lie between.", "The hybrid's gaps of these glasses can miss those of real films by about 2 eV either way. Silica's is 9.9 eV against a measured 8.9 (Afanas'ev and Stesmans, 2000)."], "quench_ps": 14.1, "partly_crystallised": false, "density_g_cm3": 6.083, "optical_permittivity_zz": 4.274, "gap_ev": {"r2scan": 3.586, "hse06": 4.814, "dielectric_dependent_pbe0": 5.426, "dielectric_dependent_pbe0_with_vibrations": 5.011}, "cations": {"Dy": {"anions_around": 7.333, "median_bond_angstrom": 2.318}, "Ti": {"anions_around": 5.0, "median_bond_angstrom": 1.877}}, "largest_force_left_ev_angstrom": 0.064, "structure_from_learned_potential": {"lattice_angstrom": [[10.997, 0.0, 0.0], [0.0, 10.997, 0.0], [0.0, 0.0, 10.997]], "sites_fractional": [["Ti", 0.538, 0.2215, 0.631], ["Ti", 0.2849, 0.4411, 0.1255], ["O", 0.5416, 0.3728, 0.5428], ["Dy", 0.9056, 0.1639, 0.1683], ["Dy", 0.2529, 0.5508, 0.4221], ["O", 0.3419, 0.6064, 0.8191], ["Ti", 0.1268, 0.3075, 0.5634], ["Dy", 0.0349, 0.9012, 0.2112], ["O", 0.7066, 0.1728, 0.1136], ["O", 0.0294, 0.8825, 0.9866], ["Ti", 0.7733, 0.9247, 0.9945], ["O", 0.3285, 0.7421, 0.3463], ["O", 0.3692, 0.9976, 0.1012], ["Dy", 0.9717, 0.5328, 0.2282], ["O", 0.2437, 0.3752, 0.9614], ["O", 0.7659, 0.0422, 0.8739], ["O", 0.6815, 0.9932, 0.3766], ["Ti", 0.0249, 0.6196, 0.5595], ["O", 0.2419, 0.3551, 0.4444], ["O", 0.2791, 0.608, 0.0723], ["Dy", 0.4567, 0.9616, 0.9179], ["Ti", 0.3956, 0.2921, 0.9086], ["O", 0.3959, 0.0203, 0.3371], ["O", 0.1616, 0.7151, 0.5504], ["O", 0.4109, 0.4825, 0.2364], ["O", 0.6401, 0.6109, 0.4325], ["O", 0.1466, 0.1475, 0.5312], ["O", 0.8538, 0.9643, 0.132], ["Dy", 0.5461, 0.5987, 0.9049], ["O", 0.9539, 0.3093, 0.6103], ["Ti", 0.681, 0.6122, 0.2535], ["O", 0.7558, 0.4491, 0.5606], ["Dy", 0.5723, 0.0371, 0.2215], ["O", 0.9979, 0.828, 0.7298], ["Dy", 0.697, 0.3243, 0.4139], ["Ti", 0.2605, 0.1157, 0.079], ["Ti", 0.3166, 0.8985, 0.4145], ["Ti", 0.0978, 0.8923, 0.8384], ["O", 0.8274, 0.6773, 0.2657], ["Dy", 0.7493, 0.8088, 0.4094], ["O", 0.1072, 0.083, 0.1414], ["O", 0.1593, 0.9181, 0.3632], ["Ti", 0.8892, 0.3842, 0.9888], ["Ti", 0.5769, 0.5403, 0.5693], ["Dy", 0.4331, 0.694, 0.1859], ["Ti", 0.8097, 0.0721, 0.462], ["O", 0.1662, 0.4673, 0.2264], ["O", 0.4168, 0.5894, 0.5585], ["O", 0.6749, 0.1627, 0.5476], ["O", 0.7221, 0.3783, 0.9822], ["O", 0.913, 0.5544, 0.0204], ["O", 0.9691, 0.3817, 0.8415], ["O", 0.4136, 0.1653, 0.5473], ["O", 0.6012, 0.588, 0.1025], ["O", 0.1095, 0.6686, 0.8947], ["O", 0.8904, 0.2072, 0.9692], ["Ti", 0.9777, 0.7055, 0.9945], ["Dy", 0.1464, 0.4658, 0.8077], ["O", 0.5367, 0.1988, 0.9613], ["O", 0.6164, 0.9336, 0.04], ["Ti", 0.2828, 0.7012, 0.9353], ["O", 0.5057, 0.0605, 0.7321], ["O", 0.7235, 0.4445, 0.2571], ["O", 0.8172, 0.7715, 0.9268], ["O", 0.9236, 0.5661, 0.7002], ["O", 0.4344, 0.2998, 0.7549], ["O", 0.6389, 0.5955, 0.7221], ["O", 0.2573, 0.9298, 0.5842], ["O", 0.6001, 0.7686, 0.2642], ["O", 0.0389, 0.7113, 0.1468], ["O", 0.3252, 0.2531, 0.1524], ["O", 0.8494, 0.1993, 0.3643], ["O", 0.9133, 0.9476, 0.3815], ["O", 0.5142, 0.8222, 0.7652], ["O", 0.902, 0.0518, 0.5996], ["O", 0.3065, 0.1294, 0.9124], ["O", 0.2681, 0.8556, 0.8408], ["Dy", 0.3398, 0.7493, 0.6544], ["Dy", 0.814, 0.7362, 0.7153], ["O", 0.1832, 0.2849, 0.7177], ["O", 0.4353, 0.759, 0.9904], ["O", 0.9492, 0.3541, 0.1425], ["O", 0.4662, 0.4305, 0.9789], ["Dy", 0.2757, 0.1072, 0.691], ["O", 0.0352, 0.548, 0.4139], ["Dy", 0.9318, 0.1611, 0.7652], ["Dy", 0.3617, 0.2223, 0.364], ["Ti", 0.8454, 0.4078, 0.6871], ["Dy", 0.0504, 0.9224, 0.5382], ["O", 0.5479, 0.2373, 0.2948], ["O", 0.0972, 0.0455, 0.7826], ["O", 0.7133, 0.8697, 0.6057], ["O", 0.1447, 0.4928, 0.6134], ["Dy", 0.5798, 0.3654, 0.1339], ["O", 0.4661, 0.8575, 0.5283], ["O", 0.907, 0.7405, 0.5293], ["Ti", 0.708, 0.2011, 0.9401], ["Ti", 0.5609, 0.9219, 0.643], ["O", 0.7531, 0.2779, 0.7698]]}, "structure_after_r2scan": {"lattice_angstrom": [[10.705, -0.045, 0.288], [-0.045, 11.042, -0.239], [0.288, -0.239, 11.085]], "sites_fractional": [["Ti", 0.5388, 0.2294, 0.6294], ["Ti", 0.3006, 0.469, 0.1165], ["O", 0.538, 0.3798, 0.5497], ["Dy", 0.9075, 0.1698, 0.1512], ["Dy", 0.2707, 0.5556, 0.3989], ["O", 0.3439, 0.597, 0.8175], ["Ti", 0.1334, 0.3198, 0.552], ["Dy", 0.025, 0.904, 0.2202], ["O", 0.7036, 0.1776, 0.1101], ["O", 0.0097, 0.8815, 0.9902], ["Ti", 0.7574, 0.9166, 0.0122], ["O", 0.3409, 0.7427, 0.3263], ["O", 0.3301, 0.9426, 0.0746], ["Dy", 0.9695, 0.5366, 0.231], ["O", 0.2389, 0.3707, 0.9732], ["O", 0.7288, 0.022, 0.8923], ["O", 0.6719, 0.9906, 0.4368], ["Ti", 0.0271, 0.6075, 0.558], ["O", 0.247, 0.3633, 0.4294], ["O", 0.3211, 0.6299, 0.0725], ["Dy", 0.4777, 0.973, 0.9056], ["Ti", 0.3879, 0.2797, 0.9176], ["O", 0.4136, 0.9954, 0.3122], ["O", 0.1653, 0.7072, 0.5316], ["O", 0.4063, 0.4533, 0.2391], ["O", 0.6389, 0.6134, 0.439], ["O", 0.1785, 0.1621, 0.5112], ["O", 0.8296, 0.9694, 0.1522], ["Dy", 0.5481, 0.5808, 0.9202], ["O", 0.9545, 0.3153, 0.5947], ["Ti", 0.6659, 0.6197, 0.2572], ["O", 0.7556, 0.4548, 0.5648], ["Dy", 0.6191, 0.0423, 0.2541], ["O", 0.0001, 0.8213, 0.7361], ["Dy", 0.7027, 0.3332, 0.4115], ["Ti", 0.2569, 0.0873, 0.0762], ["Ti", 0.3229, 0.8897, 0.4053], ["Ti", 0.0916, 0.898, 0.843], ["O", 0.8233, 0.675, 0.271], ["Dy", 0.7506, 0.8017, 0.4265], ["O", 0.0955, 0.0781, 0.145], ["O", 0.1591, 0.9134, 0.3614], ["Ti", 0.8846, 0.3931, 0.9883], ["Ti", 0.5723, 0.5457, 0.5759], ["Dy", 0.4572, 0.7838, 0.158], ["Ti", 0.8168, 0.0787, 0.4751], ["O", 0.1716, 0.5043, 0.218], ["O", 0.4129, 0.5927, 0.5545], ["O", 0.6932, 0.19, 0.5549], ["O", 0.7154, 0.38, 0.9848], ["O", 0.8969, 0.5588, 0.0306], ["O", 0.9685, 0.3932, 0.8385], ["O", 0.4285, 0.1597, 0.535], ["O", 0.5884, 0.6168, 0.1103], ["O", 0.1139, 0.652, 0.9099], ["O", 0.8918, 0.2047, 0.9543], ["Ti", 0.9761, 0.7038, 0.0015], ["Dy", 0.1645, 0.4631, 0.8098], ["O", 0.5368, 0.1915, 0.9523], ["O", 0.5948, 0.9279, 0.0734], ["Ti", 0.295, 0.7077, 0.9296], ["O", 0.5143, 0.076, 0.7197], ["O", 0.7081, 0.4486, 0.2533], ["O", 0.8011, 0.7668, 0.9374], ["O", 0.9182, 0.566, 0.7022], ["O", 0.4153, 0.2964, 0.7602], ["O", 0.6314, 0.6005, 0.7303], ["O", 0.251, 0.9304, 0.5819], ["O", 0.6123, 0.7872, 0.2794], ["O", 0.0369, 0.7157, 0.1489], ["O", 0.3436, 0.2048, 0.152], ["O", 0.835, 0.1827, 0.3468], ["O", 0.908, 0.9393, 0.392], ["O", 0.4927, 0.8513, 0.7407], ["O", 0.916, 0.0595, 0.6029], ["O", 0.3079, 0.1174, 0.912], ["O", 0.2573, 0.845, 0.8359], ["Dy", 0.3356, 0.7564, 0.6492], ["Dy", 0.8069, 0.7339, 0.7279], ["O", 0.1613, 0.2772, 0.7147], ["O", 0.4609, 0.7641, 0.9498], ["O", 0.9502, 0.3594, 0.1343], ["O", 0.4618, 0.4179, 0.9961], ["Dy", 0.2784, 0.1107, 0.6801], ["O", 0.0263, 0.5216, 0.4199], ["Dy", 0.9648, 0.1872, 0.7575], ["Dy", 0.3505, 0.2049, 0.3607], ["Ti", 0.8421, 0.4107, 0.6847], ["Dy", 0.0461, 0.9021, 0.539], ["O", 0.5535, 0.2302, 0.3124], ["O", 0.1001, 0.0464, 0.7857], ["O", 0.7113, 0.8596, 0.6219], ["O", 0.1517, 0.491, 0.6189], ["Dy", 0.5726, 0.3426, 0.1437], ["O", 0.4643, 0.8527, 0.5133], ["O", 0.9115, 0.733, 0.5356], ["Ti", 0.7111, 0.1972, 0.9277], ["Ti", 0.5614, 0.9358, 0.6182], ["O", 0.7569, 0.2747, 0.7735]]}, "run_times": ["r²SCAN and HSE06 on the channel's crystal in our DFT code (8 atoms): 55 s on 16 vCPUs (Intel Xeon).", "melt, quench and vibrations of the glass with PET-MAD, 6 runs (99 atoms): 981 to 2,025 s each on 4 vCPUs (AMD EPYC, Intel Xeon).", "r²SCAN relaxation of the glass in our DFT code, 6 runs (99 atoms): 337 to 877 s each on 16 vCPUs (Intel Xeon).", "levels of the glass in our DFT code, once with HSE06 and twice with dielectric-dependent PBE0, 6 runs (99 atoms): 221 to 530 s each on 16 vCPUs (AMD EPYC, Intel Xeon).", "melt and quench of the insulator on the channel with PET-MAD, 10 runs (236 atoms): 574 to 1,165 s each on 16 vCPUs (AMD EPYC, Intel Xeon).", "r²SCAN relaxation of the stack in our DFT code, 10 runs (236 atoms): 508 to 1,145 s each on 16 vCPUs (Intel Xeon)."]}